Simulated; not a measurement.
{"formula": "Ni2Mn3Nb(PO4)6", "space_group": "P1", "property": "magnetic ground state among collinear orders", "method": {"name": "r²SCAN+U (U = 2.4 eV on Ni and 1.7 eV on Mn)", "program": "dft", "known_error": "On oxides and halides with a U in our tests, it told rightly whether a magnet has a net moment or is an antiferromagnet in 158 of 184, missed measured ordered moments by 0.3 μB on average, and gave an order to 10 of 11 that really have none. Its competing phases and elements may have used any of our builds. Put on one zero, their energies agreed within 0.13 meV per atom in nine of ten, but about one magnetic run in fifty ended in another state."}, "notes": ["The moments are spins alone, and a site's is that within a sphere whose radius is about 0.4 of its atom's shortest bond.", "A label such as Ni1 counts that element's sites, in the structure's order.", "In our tests on oxides, the gap in r²SCAN with a U missed measured ones by 0.5 eV on average, and was about as often too wide as too narrow.", "With a U, an order of the d orbitals can distort a crystal far more than it really does."], "caution": "Some of these results are doubtful; see the notes after them.", "values": {"magnetic_order": "ferrimagnetic", "kind_of_order_is_decided_in_this_method": false, "net_moment_μB_per_formula_unit": 4.0, "magnetisation_T": 0.11, "site_moments_μB": {"Ni1": 1.75, "Ni2": -1.76, "Mn3": 3.27, "Mn2": -3.31, "Mn1": 3.31, "O12": -0.05, "O19": -0.05, "O16": 0.04, "O3": 0.05, "O11": -0.05, "O15": -0.03}, "list_of_orders": [{"order": "the ground state's order (spins opposed in none of the Mn3–Ni1 pairs at 2.86 Å, all of the Mn1–Ni2 pairs at 2.90 Å, none of the Mn2–Ni2 pairs at 2.93 Å and all of the Mn2–Ni1 pairs at 4.91 Å)", "energy_meV_per_magnetic_atom": -1.6}, {"order": "spins opposed in none of the Mn3–Ni1 pairs at 2.86 Å, none of the Mn1–Ni2 pairs at 2.90 Å, all of the Mn2–Ni2 pairs at 2.93 Å and all of the Mn2–Ni1 pairs at 4.91 Å", "energy_meV_per_magnetic_atom": -1.4}, {"order": "spins opposed in all of the Mn3–Ni1 pairs at 2.86 Å, all of the Mn1–Ni2 pairs at 2.90 Å, none of the Mn2–Ni2 pairs at 2.93 Å and none of the Mn2–Ni1 pairs at 4.91 Å", "energy_meV_per_magnetic_atom": -1.2}, {"order": "parallel spins", "energy_meV_per_magnetic_atom": 0}, {"order": "Mn opposed to Ni (spins opposed in all of the Mn3–Ni1 pairs at 2.86 Å, all of the Mn1–Ni2 pairs at 2.90 Å, all of the Mn2–Ni2 pairs at 2.93 Å and all of the Mn2–Ni1 pairs at 4.91 Å)", "energy_meV_per_magnetic_atom": 0.1}]}, "structure": {"cell": {"a": 8.346, "b": 8.441, "c": 8.536, "alpha": 60.49, "beta": 89.76, "gamma": 61.14}, "sites": [["Ni", "1a", 0, 0, 0], ["Ni", "1a", 0.4912, 0.022, 0.4825], ["Mn", "1a", 0.3554, 0.734, 0.629], ["Mn", "1a", 0.6333, 0.3086, 0.3411], ["Mn", "1a", 0.8414, 0.7401, 0.1203], ["Nb", "1a", 0.1354, 0.3088, 0.8394], ["P", "1a", 0.029, 0.2387, 0.2344], ["P", "1a", 0.2518, 0.5273, 0.4343], ["P", "1a", 0.4405, 0.816, 0.9334], ["P", "1a", 0.5517, 0.2207, 0.0354], ["P", "1a", 0.7377, 0.5327, 0.5174], ["P", "1a", 0.9483, 0.8222, 0.7325], ["O", "1a", 0.0134, 0.5812, 0.8103], ["O", "1a", 0.0499, 0.1935, 0.0725], ["O", "1a", 0.0994, 0.6997, 0.2425], ["O", "1a", 0.105, 0.8477, 0.6608], ["O", "1a", 0.1793, 0.4128, 0.5968], ["O", "1a", 0.2264, 0.0832, 0.3806], ["O", "1a", 0.2337, 0.0015, 0.9107], ["O", "1a", 0.3186, 0.636, 0.4871], ["O", "1a", 0.3821, 0.2065, 0.9809], ["O", "1a", 0.4132, 0.3321, 0.4332], ["O", "1a", 0.4254, 0.855, 0.7334], ["O", "1a", 0.4702, 0.6055, 0.0872], ["O", "1a", 0.5246, 0.4292, 0.8815], ["O", "1a", 0.5513, 0.1868, 0.2305], ["O", "1a", 0.5751, 0.7166, 0.531], ["O", "1a", 0.5848, 0.8634, 0.9629], ["O", "1a", 0.6815, 0.4025, 0.4867], ["O", "1a", 0.7467, 0.0309, 0.0588], ["O", "1a", 0.7532, 0.9655, 0.5867], ["O", "1a", 0.8161, 0.6388, 0.3697], ["O", "1a", 0.8749, 0.1999, 0.3014], ["O", "1a", 0.8941, 0.3624, 0.7175], ["O", "1a", 0.9372, 0.8538, 0.8964], ["O", "1a", 0.9683, 0.4725, 0.1485]], "relaxed_in": "r²SCAN+U (U = 2.4 eV on Ni and 1.7 eV on Mn)", "starting_structure": "a calculated one from the Materials Project"}, "ground_state": {"method": "r²SCAN+U", "program": "dft", "energy_above_hull_meV_per_atom": 56}, "notes_on_the_results": {"notes": ["By their coarse meshes of k-points, the list's energies can be several meV off.", "The crystal's relaxation began in space group R3 with 36 atoms in the primitive cell, and didn't keep that symmetry.", "The magnetic order is undecided, since the lowest states are too close to rank with confidence. One of them has a net moment of 8.0 μB per formula unit, and the values are for another. Spins are parallel out to 2.86 Å, and opposed in all of the Mn1–Ni2 pairs at 2.90 Å and in none of the Mn2–Ni2 pairs at 2.93 Å.", "This is the lowest state found from 41 collinear starts. The list's distances and energies, per Ni or Mn atom, are from rougher runs with fewer k-points, on the structure relaxed from parallel spins. With the full k-points, and relaxed only where that promised a gain, this state lies 1.6 meV per Ni or Mn atom below parallel spins. Relaxing this order promised next to no gain, so its structure is the one to which the parallel start relaxed. In the rougher runs, an opposed order at +0.6 meV per Ni or Mn atom has a gap in r²SCAN+U that is 0.26 eV wider than parallel spins'. The list leaves out further states, from −0.8 up.", "The electrons with a U may settle in several states, and this is the lowest that a search found in this cell. The orbitals with a U have less symmetry than the starting structure, and the atoms were free to follow. A run that starts from free atoms' orbitals, with high parallel spins, ends instead in a metal. That lies 5 meV per atom above the lowest state that a search of the orbitals finds, with both on a starting guess that a learned potential had relaxed and DFT hadn't."]}}